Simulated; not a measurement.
{"material": "amorphous B₀.₈Zn₀.₂O₁.₄ on GaN", "family": "amorphous insulators on GaN and silicon carbide", "design": {"channel": "GaN", "host": "B", "guest": "Zn", "share": 0.2, "nitrogen": 0}, "what": "one periodic stack of amorphous B₀.₈Zn₀.₂O₁.₄ and GaN(0001), with two interfaces", "formula": "Ga120Zn12B48H18N120O93", "method": "Quenched from the melt with the learned potential PET-MAD, and partly relaxed in r²SCAN with the channel's inner planes held. The barriers use this stack's line-up, HSE06 edges for the channel, and dielectric-dependent PBE0 edges for the vibrating glass. The channel is two mirrored halves, whose backs are capped with hydrogen and face each other across a gap.", "check_against_measurements": {"summary": "Barriers for holes were compared with 18 photoemission values from three groups, mostly of simple oxides on GaN. A change of insulator within one group's values was 0.63 eV off, against 1.03 eV for predicting no change, but among the metal oxides alone it was hardly better than predicting no change. Barriers for electrons failed the same check (1.6 eV off, no better than no change), and oxynitrides, the interface's own dipole and the other properties are unchecked.", "properties": {"barrier for holes": {"bar": "missed, with an error in a change of 0.63 eV, where 0.5 was allowed and predicting no change gives 1.03", "least_change_taken_as_resolved": "0.65 eV"}}, "failed": {"barrier for electrons": "an error in a change of 1.63 eV, against a bar of 0.50 and 1.60 for predicting no change"}}, "known_limit": "Against 12 measured cases on GaN and SiC, ten of this method's conduction edges were within about 0.8 eV, as often high as low. MgO's was about 3 eV too low, and that of an oxide of Al and Ti 1.5 eV too high. So a change in the barrier for electrons between insulators was no better than predicting none.", "caveats": ["By our own rule, a cell is partly crystallised if its cations' strongest Bragg peak is over half a perfect crystal's. Glassy ones have 0.15 to 0.4 of it, and some lie between.", "The hybrid's gaps of these glasses can miss those of real films by about 2 eV either way. Silica's is 9.9 eV against a measured 8.9 (Afanas'ev and Stesmans, 2000), and MgO's barriers on GaN are 2.3 eV for holes and 0.1 for electrons, against a measured 1.2 and 2.8 (Supardan and colleagues, 2019)."], "quench_ps": 14.4, "partly_crystallised": false, "strongest_bragg_peak_of_the_cations": 0.116, "barriers_ev": {"electrons": 3.431, "holes": 1.869}, "r2scan_gap_at_one_k_point_ev": 1.325, "largest_force_left_ev_angstrom": 0.173, "structure_from_learned_potential": {"lattice_angstrom": [[9.567, 5.524, 0.0], [-9.567, 5.524, 0.0], [0.0, 0.0, 48.839]], "sites_fractional": [["Ga", 0.9971, 0.4994, 0.574], ["Ga", 0.163, 0.8337, 0.5761], ["Ga", 0.0013, 0.0052, 0.5733], ["Ga", 0.1669, 0.3365, 0.5747], ["Ga", 0.3325, 0.6646, 0.5737], ["Ga", 0.3318, 0.166, 0.5729], ["Ga", 0.4965, 0.4977, 0.5766], ["Ga", 0.6778, 0.8269, 0.573], ["Ga", 0.5021, 0.9972, 0.5746], ["Ga", 0.663, 0.3269, 0.5726], ["Ga", 0.8273, 0.6644, 0.5781], ["Ga", 0.8333, 0.1667, 0.5735], ["N", 0.1654, 0.6681, 0.5621], ["N", 0.3329, 0.9975, 0.5622], ["N", 0.1681, 0.1706, 0.5606], ["N", 0.3348, 0.4992, 0.5607], ["N", 0.506, 0.8311, 0.5628], ["N", 0.4981, 0.3332, 0.5616], ["N", 0.6615, 0.6556, 0.5609], ["N", 0.8321, 0.0006, 0.5605], ["N", 0.6672, 0.1623, 0.5604], ["N", 0.8296, 0.4968, 0.561], ["N", 0.9962, 0.8324, 0.5626], ["N", 0.9988, 0.3329, 0.5614], ["Ga", 0.1663, 0.6671, 0.5217], ["Ga", 0.3328, 0.9992, 0.5217], ["Ga", 0.1669, 0.1677, 0.521], ["Ga", 0.3343, 0.4996, 0.5214], ["Ga", 0.5011, 0.833, 0.5218], ["Ga", 0.4999, 0.3344, 0.5215], ["Ga", 0.666, 0.6639, 0.5214], ["Ga", 0.8331, 0.0002, 0.5208], ["Ga", 0.667, 0.1662, 0.5208], ["Ga", 0.8329, 0.5002, 0.5215], ["Ga", 0.9988, 0.8321, 0.5222], ["Ga", 0.0002, 0.3336, 0.5214], ["N", 0.0, 0.5, 0.5082], ["N", 0.1667, 0.8333, 0.5082], ["N", 0.0, 0.0, 0.5082], ["N", 0.1667, 0.3333, 0.5082], ["N", 0.3333, 0.6667, 0.5082], ["N", 0.3333, 0.1667, 0.5082], ["N", 0.5, 0.5, 0.5082], ["N", 0.6667, 0.8333, 0.5082], ["N", 0.5, 0.0, 0.5082], ["N", 0.6667, 0.3333, 0.5082], ["N", 0.8333, 0.6667, 0.5082], ["N", 0.8333, 0.1667, 0.5082], ["Ga", 0.0, 0.5, 0.4681], ["Ga", 0.1667, 0.8333, 0.4681], ["Ga", 0.0, 0.0, 0.4681], ["Ga", 0.1667, 0.3333, 0.4681], ["Ga", 0.3333, 0.6667, 0.4681], ["Ga", 0.3333, 0.1667, 0.4681], ["Ga", 0.5, 0.5, 0.4681], ["Ga", 0.6667, 0.8333, 0.4681], ["Ga", 0.5, 0.0, 0.4681], ["Ga", 0.6667, 0.3333, 0.4681], ["Ga", 0.8333, 0.6667, 0.4681], ["Ga", 0.8333, 0.1667, 0.4681], ["N", 0.1667, 0.6667, 0.455], ["N", 0.3333, 1.0, 0.455], ["N", 0.1667, 0.1667, 0.455], ["N", 0.3333, 0.5, 0.455], ["N", 0.5, 0.8333, 0.455], ["N", 0.5, 0.3333, 0.455], ["N", 0.6667, 0.6667, 0.455], ["N", 0.8333, 1.0, 0.455], ["N", 0.6667, 0.1667, 0.455], ["N", 0.8333, 0.5, 0.455], ["N", 0.0, 0.8333, 0.455], ["N", 1.0, 0.3333, 0.455], ["Ga", 0.1667, 0.6667, 0.415], ["Ga", 0.3333, 1.0, 0.415], ["Ga", 0.1667, 0.1667, 0.415], ["Ga", 0.3333, 0.5, 0.415], ["Ga", 0.5, 0.8333, 0.415], ["Ga", 0.5, 0.3333, 0.415], ["Ga", 0.6667, 0.6667, 0.415], ["Ga", 0.8333, 1.0, 0.415], ["Ga", 0.6667, 0.1667, 0.415], ["Ga", 0.8333, 0.5, 0.415], ["Ga", 0.0, 0.8333, 0.415], ["Ga", 1.0, 0.3333, 0.415], ["N", 0.0, 0.5, 0.4018], ["N", 0.1667, 0.8333, 0.4018], ["N", 0.0, 0.0, 0.4018], ["N", 0.1667, 0.3333, 0.4018], ["N", 0.3333, 0.6667, 0.4018], ["N", 0.3333, 0.1667, 0.4018], ["N", 0.5, 0.5, 0.4018], ["N", 0.6667, 0.8333, 0.4018], ["N", 0.5, 0.0, 0.4018], ["N", 0.6667, 0.3333, 0.4018], ["N", 0.8333, 0.6667, 0.4018], ["N", 0.8333, 0.1667, 0.4018], ["Ga", 0.0, 0.5, 0.3618], ["Ga", 0.1667, 0.8333, 0.3618], ["Ga", 0.0, 0.0, 0.3618], ["Ga", 0.1667, 0.3333, 0.3618], ["Ga", 0.3333, 0.6667, 0.3618], ["Ga", 0.3333, 0.1667, 0.3618], ["Ga", 0.5, 0.5, 0.3618], ["Ga", 0.6667, 0.8333, 0.3618], ["Ga", 0.5, 0.0, 0.3618], ["Ga", 0.6667, 0.3333, 0.3618], ["Ga", 0.8333, 0.6667, 0.3618], ["Ga", 0.8333, 0.1667, 0.3618], ["N", 0.1667, 0.6667, 0.3487], ["N", 0.3333, 1.0, 0.3487], ["N", 0.1667, 0.1667, 0.3487], ["N", 0.3333, 0.5, 0.3487], ["N", 0.5, 0.8333, 0.3487], ["N", 0.5, 0.3333, 0.3487], ["N", 0.6667, 0.6667, 0.3487], ["N", 0.8333, 1.0, 0.3487], ["N", 0.6667, 0.1667, 0.3487], ["N", 0.8333, 0.5, 0.3487], ["N", 0.0, 0.8333, 0.3487], ["N", 1.0, 0.3333, 0.3487], ["H", 0.3333, 1.0, 0.3278], ["H", 0.1667, 0.1667, 0.3278], ["H", 0.3333, 0.5, 0.3278], ["H", 0.5, 0.8333, 0.3278], ["H", 0.6667, 0.6667, 0.3278], ["H", 0.6667, 0.1667, 0.3278], ["H", 0.8333, 0.5, 0.3278], ["H", 0.0, 0.8333, 0.3278], ["H", 1.0, 0.3333, 0.3278], ["Ga", 0.0009, 0.4988, 0.9984], ["Ga", 0.1689, 0.8322, 0.9989], ["Ga", 0.0017, 0.001, 0.0066], ["Ga", 0.1716, 0.3408, 0.9992], ["Ga", 0.3353, 0.6646, 0.0016], ["Ga", 0.3368, 0.1699, 0.9995], ["Ga", 0.5034, 0.5048, 0.0019], ["Ga", 0.671, 0.8321, 0.001], ["Ga", 0.5024, 0.0018, 0.0063], ["Ga", 0.6663, 0.3362, 0.9992], ["Ga", 0.8304, 0.6656, 0.0001], ["Ga", 0.8296, 0.159, 0.997], ["N", 0.1664, 0.666, 0.0129], ["N", 0.3335, 0.9998, 0.013], ["N", 0.1689, 0.1705, 0.0123], ["N", 0.3362, 0.5001, 0.0149], ["N", 0.5027, 0.8346, 0.0132], ["N", 0.5001, 0.3336, 0.0135], ["N", 0.67, 0.6699, 0.0152], ["N", 0.836, 0.0016, 0.0143], ["N", 0.6695, 0.1694, 0.0126], ["N", 0.8353, 0.4995, 0.0125], ["N", 0.0014, 0.8325, 0.0125], ["N", 0.996, 0.3279, 0.0112], ["Ga", 0.1658, 0.6658, 0.0528], ["Ga", 0.3319, 0.9998, 0.0536], ["Ga", 0.1687, 0.1695, 0.0534], ["Ga", 0.3339, 0.4996, 0.0539], ["Ga", 0.5002, 0.8319, 0.0539], ["Ga", 0.5005, 0.3336, 0.0531], ["Ga", 0.6672, 0.6669, 0.054], ["Ga", 0.8325, 0.0008, 0.054], ["Ga", 0.6693, 0.1692, 0.0533], ["Ga", 0.8339, 0.4996, 0.0526], ["Ga", 0.9997, 0.8312, 0.0535], ["Ga", 0.9992, 0.3325, 0.0519], ["N", 0.0, 0.5, 0.0663], ["N", 0.1667, 0.8333, 0.0663], ["N", 0.0, 0.0, 0.0663], ["N", 0.1667, 0.3333, 0.0663], ["N", 0.3333, 0.6667, 0.0663], ["N", 0.3333, 0.1667, 0.0663], ["N", 0.5, 0.5, 0.0663], ["N", 0.6667, 0.8333, 0.0663], ["N", 0.5, 0.0, 0.0663], ["N", 0.6667, 0.3333, 0.0663], ["N", 0.8333, 0.6667, 0.0663], ["N", 0.8333, 0.1667, 0.0663], ["Ga", 0.0, 0.5, 0.1064], ["Ga", 0.1667, 0.8333, 0.1064], ["Ga", 0.0, 0.0, 0.1064], ["Ga", 0.1667, 0.3333, 0.1064], ["Ga", 0.3333, 0.6667, 0.1064], ["Ga", 0.3333, 0.1667, 0.1064], ["Ga", 0.5, 0.5, 0.1064], ["Ga", 0.6667, 0.8333, 0.1064], ["Ga", 0.5, 0.0, 0.1064], ["Ga", 0.6667, 0.3333, 0.1064], ["Ga", 0.8333, 0.6667, 0.1064], ["Ga", 0.8333, 0.1667, 0.1064], ["N", 0.1667, 0.6667, 0.1195], ["N", 0.3333, 1.0, 0.1195], ["N", 0.1667, 0.1667, 0.1195], ["N", 0.3333, 0.5, 0.1195], ["N", 0.5, 0.8333, 0.1195], ["N", 0.5, 0.3333, 0.1195], ["N", 0.6667, 0.6667, 0.1195], ["N", 0.8333, 1.0, 0.1195], ["N", 0.6667, 0.1667, 0.1195], ["N", 0.8333, 0.5, 0.1195], ["N", 0.0, 0.8333, 0.1195], ["N", 1.0, 0.3333, 0.1195], ["Ga", 0.1667, 0.6667, 0.1595], ["Ga", 0.3333, 1.0, 0.1595], ["Ga", 0.1667, 0.1667, 0.1595], ["Ga", 0.3333, 0.5, 0.1595], ["Ga", 0.5, 0.8333, 0.1595], ["Ga", 0.5, 0.3333, 0.1595], ["Ga", 0.6667, 0.6667, 0.1595], ["Ga", 0.8333, 1.0, 0.1595], ["Ga", 0.6667, 0.1667, 0.1595], ["Ga", 0.8333, 0.5, 0.1595], ["Ga", 0.0, 0.8333, 0.1595], ["Ga", 1.0, 0.3333, 0.1595], ["N", 0.0, 0.5, 0.1726], ["N", 0.1667, 0.8333, 0.1726], ["N", 0.0, 0.0, 0.1726], ["N", 0.1667, 0.3333, 0.1726], ["N", 0.3333, 0.6667, 0.1726], ["N", 0.3333, 0.1667, 0.1726], ["N", 0.5, 0.5, 0.1726], ["N", 0.6667, 0.8333, 0.1726], ["N", 0.5, 0.0, 0.1726], ["N", 0.6667, 0.3333, 0.1726], ["N", 0.8333, 0.6667, 0.1726], ["N", 0.8333, 0.1667, 0.1726], ["Ga", 0.0, 0.5, 0.2127], ["Ga", 0.1667, 0.8333, 0.2127], ["Ga", 0.0, 0.0, 0.2127], ["Ga", 0.1667, 0.3333, 0.2127], ["Ga", 0.3333, 0.6667, 0.2127], ["Ga", 0.3333, 0.1667, 0.2127], ["Ga", 0.5, 0.5, 0.2127], ["Ga", 0.6667, 0.8333, 0.2127], ["Ga", 0.5, 0.0, 0.2127], ["Ga", 0.6667, 0.3333, 0.2127], ["Ga", 0.8333, 0.6667, 0.2127], ["Ga", 0.8333, 0.1667, 0.2127], ["N", 0.1667, 0.6667, 0.2258], ["N", 0.3333, 1.0, 0.2258], ["N", 0.1667, 0.1667, 0.2258], ["N", 0.3333, 0.5, 0.2258], ["N", 0.5, 0.8333, 0.2258], ["N", 0.5, 0.3333, 0.2258], ["N", 0.6667, 0.6667, 0.2258], ["N", 0.8333, 1.0, 0.2258], ["N", 0.6667, 0.1667, 0.2258], ["N", 0.8333, 0.5, 0.2258], ["N", 0.0, 0.8333, 0.2258], ["N", 1.0, 0.3333, 0.2258], ["H", 0.3333, 1.0, 0.2467], ["H", 0.1667, 0.1667, 0.2467], ["H", 0.3333, 0.5, 0.2467], ["H", 0.5, 0.8333, 0.2467], ["H", 0.6667, 0.6667, 0.2467], ["H", 0.6667, 0.1667, 0.2467], ["H", 0.8333, 0.5, 0.2467], ["H", 0.0, 0.8333, 0.2467], ["H", 1.0, 0.3333, 0.2467], ["O", 0.8397, 0.1538, 0.6137], ["O", 0.7259, 0.9548, 0.7552], ["O", 0.8097, 0.4331, 0.6474], ["O", 0.3165, 0.9919, 0.9302], ["Zn", 0.3171, 0.6352, 0.8989], ["B", 0.5524, 0.1351, 0.6232], ["O", 0.9962, 0.2149, 0.7105], ["O", 0.4063, 0.2829, 0.7014], ["O", 0.9106, 0.7103, 0.7209], ["O", 0.6439, 0.4762, 0.9297], ["Zn", 0.7279, 0.4742, 0.7986], ["O", 0.2089, 0.3492, 0.8238], ["O", 0.8531, 0.7135, 0.8094], ["O", 0.8477, 0.4048, 0.7825], ["O", 0.1855, 0.0727, 0.8663], ["O", 0.1447, 0.1681, 0.7881], ["O", 0.6514, 0.7065, 0.751], ["Zn", 0.3803, 0.0137, 0.669], ["Zn", 0.9005, 0.3205, 0.6382], ["B", 0.6856, 0.1748, 0.7388], ["O", 0.0868, 0.7363, 0.6565], ["B", 0.145, 0.278, 0.7994], ["O", 0.1538, 0.6121, 0.6869], ["O", 0.6963, 0.8497, 0.9646], ["O", 0.0063, 0.4911, 0.9612], ["O", 0.7215, 0.0003, 0.8588], ["B", 0.27, 0.1254, 0.8436], ["B", 0.8676, 0.8606, 0.6261], ["B", 0.136, 0.0492, 0.7992], ["B", 0.1192, 0.7785, 0.8364], ["O", 0.1244, 0.8895, 0.7362], ["O", 0.7842, 0.3112, 0.7363], ["Zn", 0.6506, 0.8516, 0.6581], ["O", 0.1526, 0.8486, 0.6132], ["O", 0.6174, 0.2624, 0.6087], ["B", 0.8682, 0.7942, 0.8955], ["B", 0.107, 0.4053, 0.8195], ["B", 0.771, 0.777, 0.8132], ["O", 0.6399, 0.3143, 0.9625], ["Zn", 0.2726, 0.4023, 0.8618], ["B", 0.9859, 0.7811, 0.7945], ["O", 0.4449, 0.4282, 0.8767], ["O", 0.9938, 0.3476, 0.8387], ["O", 0.6907, 0.9418, 0.9224], ["O", 0.1032, 0.3265, 0.8802], ["O", 0.5853, 0.931, 0.6822], ["O", 0.4918, 0.8577, 0.7694], ["O", 0.5312, 0.1551, 0.6502], ["O", 0.2294, 0.06, 0.8191], ["O", 0.6217, 0.0922, 0.7164], ["O", 0.8852, 0.6809, 0.899], ["B", 0.0516, 0.523, 0.9355], ["B", 0.2443, 0.5196, 0.9538], ["O", 0.3001, 0.6008, 0.8608], ["O", 0.0121, 0.4924, 0.7481], ["B", 0.0692, 0.8081, 0.6356], ["O", 0.7694, 0.7472, 0.688], ["O", 0.814, 0.5839, 0.6126], ["Zn", 0.1977, 0.4738, 0.6735], ["Zn", 0.8089, 0.2468, 0.8066], ["O", 0.4765, 0.2315, 0.9261], ["Zn", 0.0952, 0.6058, 0.7816], ["O", 0.0842, 0.747, 0.8095], ["O", 0.5888, 0.6469, 0.6568], ["O", 0.2359, 0.0734, 0.6569], ["O", 0.2608, 0.6933, 0.7571], ["B", 0.996, 0.6747, 0.9098], ["B", 0.1963, 0.8706, 0.9368], ["O", 0.3401, 0.5104, 0.6465], ["B", 0.6664, 0.5573, 0.9546], ["O", 0.9686, 0.9204, 0.8866], ["O", 0.334, 0.9366, 0.7603], ["Zn", 0.5766, 0.5581, 0.9017], ["O", 0.5078, 0.7034, 0.9091], ["O", 0.8293, 0.9576, 0.6391], ["O", 0.5116, 0.0089, 0.6122], ["O", 0.9799, 0.5472, 0.9154], ["O", 0.7151, 0.3393, 0.8269], ["B", 0.0042, 0.7714, 0.7425], ["O", 0.6468, 0.1097, 0.7642], ["B", 0.2809, 0.5159, 0.6206], ["B", 0.9909, 0.3003, 0.8657], ["B", 0.6177, 0.9711, 0.7636], ["O", 0.3345, 0.1054, 0.7328], ["O", 0.7979, 0.6393, 0.9634], ["B", 0.8431, 0.7767, 0.7124], ["O", 0.1747, 0.5577, 0.8183], ["O", 0.7971, 0.1491, 0.6818], ["O", 0.3969, 0.2418, 0.8461], ["B", 0.4731, 0.5135, 0.6417], ["B", 0.658, 0.2887, 0.8514], ["O", 0.5428, 0.5285, 0.9657], ["O", 0.1906, 0.2046, 0.7256], ["B", 0.7358, 0.8458, 0.7453], ["O", 0.1997, 0.3894, 0.9631], ["B", 0.1386, 0.2861, 0.7158], ["O", 0.3328, 0.6464, 0.6108], ["O", 0.0356, 0.926, 0.7901], ["O", 0.6357, 0.1616, 0.8607], ["O", 0.6148, 0.3643, 0.8679], ["B", 0.8963, 0.0714, 0.6204], ["O", 0.6501, 0.7249, 0.7989], ["O", 0.2781, 0.8566, 0.6884], ["O", 0.9593, 0.8357, 0.639], ["O", 0.151, 0.8218, 0.9622], ["O", 0.1828, 0.5353, 0.9285], ["Zn", 0.614, 0.3695, 0.6405], ["B", 0.5867, 0.3365, 0.9394], ["B", 0.6325, 0.6396, 0.7761], ["O", 0.7788, 0.0973, 0.9616], ["O", 0.0168, 0.3109, 0.6659], ["B", 0.1763, 0.7394, 0.6768], ["B", 0.7698, 0.9861, 0.8332], ["B", 0.2694, 0.1242, 0.6335], ["O", 0.8054, 0.8805, 0.8319], ["O", 0.0669, 0.339, 0.7924], ["B", 0.867, 0.5094, 0.6237], ["O", 0.3137, 0.1483, 0.9632], ["O", 0.1211, 0.7948, 0.9143], ["B", 0.2609, 0.9729, 0.743], ["B", 0.9373, 0.2264, 0.6869], ["O", 0.9703, 0.7107, 0.7679], ["O", 0.7916, 0.0725, 0.8124], ["O", 0.3195, 0.1833, 0.6107], ["O", 0.8597, 0.2284, 0.8772], ["O", 0.0577, 0.8323, 0.8528], ["B", 0.4811, 0.3962, 0.6863], ["B", 0.2308, 0.635, 0.8421], ["O", 0.7905, 0.8025, 0.6032], ["O", 0.586, 0.5177, 0.6972], ["B", 0.6487, 0.6328, 0.6807], ["O", 0.2098, 0.7441, 0.8487], ["O", 0.6067, 0.5092, 0.7786], ["O", 0.3344, 0.6446, 0.9649], ["B", 0.7387, 0.1291, 0.8653], ["O", 0.1807, 0.3917, 0.6107], ["B", 0.6417, 0.813, 0.9111], ["B", 0.3606, 0.8281, 0.7615], ["B", 0.725, 0.9671, 0.9502], ["Zn", 0.1736, 0.5733, 0.7247], ["B", 0.3065, 0.1977, 0.72], ["B", 0.8799, 0.4015, 0.7551], ["B", 0.0717, 0.9408, 0.8681], ["B", 0.6691, 0.0567, 0.6934], ["O", 0.5075, 0.504, 0.6147], ["O", 0.8447, 0.8821, 0.7275], ["O", 0.2205, 0.4262, 0.7118], ["O", 0.4677, 0.3931, 0.6578], ["O", 0.7335, 0.7638, 0.9024], ["O", 0.0087, 0.0778, 0.6084], ["B", 0.3685, 0.1236, 0.9405], ["O", 0.9684, 0.4853, 0.6119], ["B", 0.4843, 0.3422, 0.8642]]}, "structure_after_r2scan": {"lattice_angstrom": [[9.567, 5.524, 0.0], [-9.567, 5.524, 0.0], [0.0, 0.0, 48.839]], "sites_fractional": [["Ga", 0.9982, 0.5011, 0.5735], ["Ga", 0.1638, 0.8352, 0.5759], ["Ga", 0.0021, 0.0055, 0.5731], ["Ga", 0.1674, 0.3371, 0.5752], ["Ga", 0.3316, 0.6647, 0.5741], ["Ga", 0.3323, 0.1672, 0.573], ["Ga", 0.4972, 0.5005, 0.5754], ["Ga", 0.678, 0.8266, 0.5731], ["Ga", 0.5033, 0.9985, 0.575], ["Ga", 0.6634, 0.328, 0.5734], ["Ga", 0.8277, 0.6648, 0.578], ["Ga", 0.8348, 0.1685, 0.5735], ["N", 0.166, 0.6701, 0.5618], ["N", 0.3347, 0.9992, 0.5623], ["N", 0.1691, 0.1716, 0.5606], ["N", 0.3335, 0.4999, 0.5606], ["N", 0.5059, 0.8314, 0.5632], ["N", 0.499, 0.3343, 0.5617], ["N", 0.6637, 0.6573, 0.5603], ["N", 0.8327, 0.0016, 0.5606], ["N", 0.6679, 0.1637, 0.5607], ["N", 0.8295, 0.4967, 0.561], ["N", 0.9966, 0.8331, 0.5623], ["N", 0.0002, 0.3343, 0.5613], ["Ga", 0.1664, 0.6675, 0.5217], ["Ga", 0.3331, 0.9994, 0.5219], ["Ga", 0.1671, 0.1681, 0.5211], ["Ga", 0.3338, 0.4997, 0.5214], ["Ga", 0.5011, 0.833, 0.5221], ["Ga", 0.5002, 0.3346, 0.5216], ["Ga", 0.6666, 0.6644, 0.5212], ["Ga", 0.8331, 0.0004, 0.5209], ["Ga", 0.6671, 0.1665, 0.5211], ["Ga", 0.8326, 0.5001, 0.5217], ["Ga", 0.9987, 0.8321, 0.5222], ["Ga", 0.0005, 0.3337, 0.5214], ["N", 0.0, 0.5, 0.5082], ["N", 0.1667, 0.8333, 0.5082], ["N", 0.0, 0.0, 0.5082], ["N", 0.1667, 0.3333, 0.5082], ["N", 0.3333, 0.6667, 0.5082], ["N", 0.3333, 0.1667, 0.5082], ["N", 0.5, 0.5, 0.5082], ["N", 0.6667, 0.8333, 0.5082], ["N", 0.5, 0.0, 0.5082], ["N", 0.6667, 0.3333, 0.5082], ["N", 0.8333, 0.6667, 0.5082], ["N", 0.8333, 0.1667, 0.5082], ["Ga", 0.0, 0.5, 0.4681], ["Ga", 0.1667, 0.8333, 0.4681], ["Ga", 0.0, 0.0, 0.4681], ["Ga", 0.1667, 0.3333, 0.4681], ["Ga", 0.3333, 0.6667, 0.4681], ["Ga", 0.3333, 0.1667, 0.4681], ["Ga", 0.5, 0.5, 0.4681], ["Ga", 0.6667, 0.8333, 0.4681], ["Ga", 0.5, 0.0, 0.4681], ["Ga", 0.6667, 0.3333, 0.4681], ["Ga", 0.8333, 0.6667, 0.4681], ["Ga", 0.8333, 0.1667, 0.4681], ["N", 0.1667, 0.6667, 0.455], ["N", 0.3333, 1.0, 0.455], ["N", 0.1667, 0.1667, 0.455], ["N", 0.3333, 0.5, 0.455], ["N", 0.5, 0.8333, 0.455], ["N", 0.5, 0.3333, 0.455], ["N", 0.6667, 0.6667, 0.455], ["N", 0.8333, 1.0, 0.455], ["N", 0.6667, 0.1667, 0.455], ["N", 0.8333, 0.5, 0.455], ["N", 0.0, 0.8333, 0.455], ["N", 1.0, 0.3333, 0.455], ["Ga", 0.1667, 0.6667, 0.415], ["Ga", 0.3333, 1.0, 0.415], ["Ga", 0.1667, 0.1667, 0.415], ["Ga", 0.3333, 0.5, 0.415], ["Ga", 0.5, 0.8333, 0.415], ["Ga", 0.5, 0.3333, 0.415], ["Ga", 0.6667, 0.6667, 0.415], ["Ga", 0.8333, 1.0, 0.415], ["Ga", 0.6667, 0.1667, 0.415], ["Ga", 0.8333, 0.5, 0.415], ["Ga", 0.0, 0.8333, 0.415], ["Ga", 1.0, 0.3333, 0.415], ["N", 0.0, 0.5, 0.4018], ["N", 0.1667, 0.8333, 0.4018], ["N", 0.0, 0.0, 0.4018], ["N", 0.1667, 0.3333, 0.4018], ["N", 0.3333, 0.6667, 0.4018], ["N", 0.3333, 0.1667, 0.4018], ["N", 0.5, 0.5, 0.4018], ["N", 0.6667, 0.8333, 0.4018], ["N", 0.5, 0.0, 0.4018], ["N", 0.6667, 0.3333, 0.4018], ["N", 0.8333, 0.6667, 0.4018], ["N", 0.8333, 0.1667, 0.4018], ["Ga", 0.0, 0.5, 0.3618], ["Ga", 0.1667, 0.8333, 0.3618], ["Ga", 0.0, 0.0, 0.3618], ["Ga", 0.1667, 0.3333, 0.3618], ["Ga", 0.3333, 0.6667, 0.3618], ["Ga", 0.3333, 0.1667, 0.3618], ["Ga", 0.5, 0.5, 0.3618], ["Ga", 0.6667, 0.8333, 0.3618], ["Ga", 0.5, 0.0, 0.3618], ["Ga", 0.6667, 0.3333, 0.3618], ["Ga", 0.8333, 0.6667, 0.3618], ["Ga", 0.8333, 0.1667, 0.3618], ["N", 0.1667, 0.6667, 0.3487], ["N", 0.3333, 1.0, 0.3487], ["N", 0.1667, 0.1667, 0.3487], ["N", 0.3333, 0.5, 0.3487], ["N", 0.5, 0.8333, 0.3487], ["N", 0.5, 0.3333, 0.3487], ["N", 0.6667, 0.6667, 0.3487], ["N", 0.8333, 1.0, 0.3487], ["N", 0.6667, 0.1667, 0.3487], ["N", 0.8333, 0.5, 0.3487], ["N", 0.0, 0.8333, 0.3487], ["N", 1.0, 0.3333, 0.3487], ["H", 0.3333, 1.0, 0.3278], ["H", 0.1667, 0.1667, 0.3278], ["H", 0.3333, 0.5, 0.3278], ["H", 0.5, 0.8333, 0.3278], ["H", 0.6667, 0.6667, 0.3278], ["H", 0.6667, 0.1667, 0.3278], ["H", 0.8333, 0.5, 0.3278], ["H", 0.0, 0.8333, 0.3278], ["H", 1.0, 0.3333, 0.3278], ["Ga", 0.9971, 0.4979, 0.9985], ["Ga", 0.1676, 0.8317, 0.9985], ["Ga", 0.0009, 0.0014, 0.006], ["Ga", 0.1688, 0.3414, 0.9988], ["Ga", 0.3344, 0.6654, 0.0013], ["Ga", 0.3348, 0.1699, 0.9991], ["Ga", 0.5015, 0.5046, 0.0016], ["Ga", 0.6712, 0.8315, 0.0005], ["Ga", 0.503, 0.0028, 0.0053], ["Ga", 0.6641, 0.336, 0.9988], ["Ga", 0.8287, 0.6646, 0.9994], ["Ga", 0.8237, 0.157, 0.9968], ["N", 0.1648, 0.6654, 0.0128], ["N", 0.3331, 0.9999, 0.0126], ["N", 0.1677, 0.1716, 0.0123], ["N", 0.3346, 0.5002, 0.0147], ["N", 0.5029, 0.8352, 0.0129], ["N", 0.4981, 0.3336, 0.0134], ["N", 0.669, 0.6694, 0.0151], ["N", 0.8351, 0.002, 0.0141], ["N", 0.6679, 0.1711, 0.013], ["N", 0.8323, 0.4994, 0.0127], ["N", 0.0002, 0.8324, 0.0122], ["N", 0.9926, 0.3266, 0.0112], ["Ga", 0.1656, 0.6657, 0.0526], ["Ga", 0.332, 0.9999, 0.0532], ["Ga", 0.1685, 0.1698, 0.0532], ["Ga", 0.3337, 0.4996, 0.0537], ["Ga", 0.5002, 0.8322, 0.0536], ["Ga", 0.5004, 0.3337, 0.0529], ["Ga", 0.6672, 0.6668, 0.0538], ["Ga", 0.8325, 0.0009, 0.0538], ["Ga", 0.6689, 0.1695, 0.0532], ["Ga", 0.8333, 0.4996, 0.0525], ["Ga", 0.9993, 0.831, 0.0532], ["Ga", 0.9985, 0.3321, 0.0517], ["N", 0.0, 0.5, 0.0663], ["N", 0.1667, 0.8333, 0.0663], ["N", 0.0, 0.0, 0.0663], ["N", 0.1667, 0.3333, 0.0663], ["N", 0.3333, 0.6667, 0.0663], ["N", 0.3333, 0.1667, 0.0663], ["N", 0.5, 0.5, 0.0663], ["N", 0.6667, 0.8333, 0.0663], ["N", 0.5, 0.0, 0.0663], ["N", 0.6667, 0.3333, 0.0663], ["N", 0.8333, 0.6667, 0.0663], ["N", 0.8333, 0.1667, 0.0663], ["Ga", 0.0, 0.5, 0.1064], ["Ga", 0.1667, 0.8333, 0.1064], ["Ga", 0.0, 0.0, 0.1064], ["Ga", 0.1667, 0.3333, 0.1064], ["Ga", 0.3333, 0.6667, 0.1064], ["Ga", 0.3333, 0.1667, 0.1064], ["Ga", 0.5, 0.5, 0.1064], ["Ga", 0.6667, 0.8333, 0.1064], ["Ga", 0.5, 0.0, 0.1064], ["Ga", 0.6667, 0.3333, 0.1064], ["Ga", 0.8333, 0.6667, 0.1064], ["Ga", 0.8333, 0.1667, 0.1064], ["N", 0.1667, 0.6667, 0.1195], ["N", 0.3333, 1.0, 0.1195], ["N", 0.1667, 0.1667, 0.1195], ["N", 0.3333, 0.5, 0.1195], ["N", 0.5, 0.8333, 0.1195], ["N", 0.5, 0.3333, 0.1195], ["N", 0.6667, 0.6667, 0.1195], ["N", 0.8333, 1.0, 0.1195], ["N", 0.6667, 0.1667, 0.1195], ["N", 0.8333, 0.5, 0.1195], ["N", 0.0, 0.8333, 0.1195], ["N", 1.0, 0.3333, 0.1195], ["Ga", 0.1667, 0.6667, 0.1595], ["Ga", 0.3333, 1.0, 0.1595], ["Ga", 0.1667, 0.1667, 0.1595], ["Ga", 0.3333, 0.5, 0.1595], ["Ga", 0.5, 0.8333, 0.1595], ["Ga", 0.5, 0.3333, 0.1595], ["Ga", 0.6667, 0.6667, 0.1595], ["Ga", 0.8333, 1.0, 0.1595], ["Ga", 0.6667, 0.1667, 0.1595], ["Ga", 0.8333, 0.5, 0.1595], ["Ga", 0.0, 0.8333, 0.1595], ["Ga", 1.0, 0.3333, 0.1595], ["N", 0.0, 0.5, 0.1726], ["N", 0.1667, 0.8333, 0.1726], ["N", 0.0, 0.0, 0.1726], ["N", 0.1667, 0.3333, 0.1726], ["N", 0.3333, 0.6667, 0.1726], ["N", 0.3333, 0.1667, 0.1726], ["N", 0.5, 0.5, 0.1726], ["N", 0.6667, 0.8333, 0.1726], ["N", 0.5, 0.0, 0.1726], ["N", 0.6667, 0.3333, 0.1726], ["N", 0.8333, 0.6667, 0.1726], ["N", 0.8333, 0.1667, 0.1726], ["Ga", 0.0, 0.5, 0.2127], ["Ga", 0.1667, 0.8333, 0.2127], ["Ga", 0.0, 0.0, 0.2127], ["Ga", 0.1667, 0.3333, 0.2127], ["Ga", 0.3333, 0.6667, 0.2127], ["Ga", 0.3333, 0.1667, 0.2127], ["Ga", 0.5, 0.5, 0.2127], ["Ga", 0.6667, 0.8333, 0.2127], ["Ga", 0.5, 0.0, 0.2127], ["Ga", 0.6667, 0.3333, 0.2127], ["Ga", 0.8333, 0.6667, 0.2127], ["Ga", 0.8333, 0.1667, 0.2127], ["N", 0.1667, 0.6667, 0.2258], ["N", 0.3333, 1.0, 0.2258], ["N", 0.1667, 0.1667, 0.2258], ["N", 0.3333, 0.5, 0.2258], ["N", 0.5, 0.8333, 0.2258], ["N", 0.5, 0.3333, 0.2258], ["N", 0.6667, 0.6667, 0.2258], ["N", 0.8333, 1.0, 0.2258], ["N", 0.6667, 0.1667, 0.2258], ["N", 0.8333, 0.5, 0.2258], ["N", 0.0, 0.8333, 0.2258], ["N", 1.0, 0.3333, 0.2258], ["H", 0.3333, 1.0, 0.2467], ["H", 0.1667, 0.1667, 0.2467], ["H", 0.3333, 0.5, 0.2467], ["H", 0.5, 0.8333, 0.2467], ["H", 0.6667, 0.6667, 0.2467], ["H", 0.6667, 0.1667, 0.2467], ["H", 0.8333, 0.5, 0.2467], ["H", 0.0, 0.8333, 0.2467], ["H", 1.0, 0.3333, 0.2467], ["O", 0.8487, 0.1627, 0.6135], ["O", 0.713, 0.9085, 0.7681], ["O", 0.8226, 0.4367, 0.6476], ["O", 0.2992, 0.9927, 0.9289], ["Zn", 0.2854, 0.6006, 0.8969], ["B", 0.5532, 0.1372, 0.624], ["O", 0.0016, 0.2192, 0.7119], ["O", 0.3983, 0.3136, 0.6976], ["O", 0.9501, 0.7827, 0.718], ["O", 0.6358, 0.473, 0.9294], ["Zn", 0.6747, 0.4193, 0.8016], ["O", 0.1943, 0.3726, 0.8234], ["O", 0.8247, 0.7156, 0.8086], ["O", 0.8103, 0.3929, 0.7826], ["O", 0.1598, 0.0833, 0.8645], ["O", 0.0936, 0.1772, 0.79], ["O", 0.6161, 0.6578, 0.7617], ["Zn", 0.3734, 0.0253, 0.6717], ["Zn", 0.9262, 0.3338, 0.6377], ["B", 0.7187, 0.1599, 0.7427], ["O", 0.09, 0.7394, 0.6553], ["B", 0.1025, 0.2857, 0.8032], ["O", 0.1484, 0.6186, 0.6884], ["O", 0.7038, 0.8475, 0.9643], ["O", 0.9787, 0.4869, 0.9617], ["O", 0.7577, 0.0214, 0.867], ["B", 0.2502, 0.1346, 0.8426], ["B", 0.8654, 0.8616, 0.6262], ["B", 0.0995, 0.0625, 0.8], ["B", 0.102, 0.7968, 0.8346], ["O", 0.1493, 0.9208, 0.7452], ["O", 0.806, 0.2982, 0.7383], ["Zn", 0.6403, 0.8747, 0.6533], ["O", 0.1532, 0.8587, 0.6127], ["O", 0.6187, 0.2654, 0.6098], ["B", 0.8504, 0.7973, 0.8957], ["B", 0.0874, 0.4269, 0.8249], ["B", 0.7361, 0.7609, 0.8186], ["O", 0.6273, 0.3088, 0.9625], ["Zn", 0.3121, 0.4583, 0.8544], ["B", 0.9548, 0.7942, 0.7939], ["O", 0.4627, 0.4472, 0.8708], ["O", 0.0122, 0.3885, 0.8496], ["O", 0.6477, 0.9226, 0.9244], ["O", 0.1711, 0.3989, 0.8847], ["O", 0.5828, 0.9437, 0.6809], ["O", 0.484, 0.8647, 0.7737], ["O", 0.5274, 0.1563, 0.6509], ["O", 0.2087, 0.0849, 0.8168], ["O", 0.6628, 0.0657, 0.722], ["O", 0.8661, 0.6814, 0.8979], ["B", 0.0324, 0.5264, 0.9366], ["B", 0.232, 0.5249, 0.9541], ["O", 0.3084, 0.6399, 0.8571], ["O", 0.0021, 0.5107, 0.753], ["B", 0.0702, 0.8137, 0.6352], ["O", 0.7817, 0.7643, 0.6853], ["O", 0.814, 0.5822, 0.6125], ["Zn", 0.207, 0.4881, 0.6765], ["Zn", 0.7886, 0.2261, 0.8058], ["O", 0.4645, 0.2306, 0.9259], ["Zn", 0.0935, 0.6388, 0.7832], ["O", 0.0634, 0.7657, 0.8077], ["O", 0.5945, 0.6746, 0.654], ["O", 0.2347, 0.0849, 0.657], ["O", 0.2539, 0.7197, 0.7574], ["B", 0.9754, 0.677, 0.91], ["B", 0.1819, 0.8703, 0.9364], ["O", 0.341, 0.5176, 0.6472], ["B", 0.6605, 0.5549, 0.9542], ["O", 0.9515, 0.9243, 0.8873], ["O", 0.3822, 0.9648, 0.7467], ["Zn", 0.5693, 0.5537, 0.9011], ["O", 0.4833, 0.6826, 0.908], ["O", 0.8286, 0.9615, 0.638], ["O", 0.5187, 0.0125, 0.6127], ["O", 0.9638, 0.5513, 0.9159], ["O", 0.6913, 0.3004, 0.8292], ["B", 0.0141, 0.8157, 0.7436], ["O", 0.6798, 0.1035, 0.7689], ["B", 0.2776, 0.5176, 0.6213], ["B", 0.0392, 0.3421, 0.8742], ["B", 0.6234, 0.9568, 0.771], ["O", 0.3387, 0.1113, 0.7205], ["O", 0.7925, 0.6357, 0.9629], ["B", 0.8328, 0.7867, 0.712], ["O", 0.1527, 0.5748, 0.8185], ["O", 0.8075, 0.1461, 0.6814], ["O", 0.3853, 0.2347, 0.8465], ["B", 0.4819, 0.536, 0.6399], ["B", 0.6683, 0.2813, 0.8565], ["O", 0.5374, 0.5282, 0.9653], ["O", 0.202, 0.222, 0.7273], ["B", 0.6955, 0.7933, 0.7541], ["O", 0.185, 0.393, 0.9629], ["B", 0.1421, 0.2995, 0.7186], ["O", 0.3193, 0.6459, 0.6112], ["O", 0.9977, 0.9386, 0.7924], ["O", 0.7076, 0.2064, 0.8724], ["O", 0.6024, 0.344, 0.8698], ["B", 0.9022, 0.0773, 0.6202], ["O", 0.6006, 0.6863, 0.8099], ["O", 0.2637, 0.8639, 0.69], ["O", 0.9596, 0.8394, 0.6386], ["O", 0.1492, 0.8169, 0.9619], ["O", 0.1649, 0.5444, 0.9304], ["Zn", 0.6272, 0.3687, 0.6442], ["B", 0.5761, 0.3333, 0.9393], ["B", 0.5843, 0.5983, 0.7877], ["O", 0.7446, 0.0831, 0.9629], ["O", 0.0284, 0.3189, 0.6674], ["B", 0.1693, 0.7448, 0.6777], ["B", 0.7644, 0.9828, 0.8401], ["B", 0.2696, 0.1343, 0.6334], ["O", 0.7754, 0.8626, 0.8379], ["O", 0.0105, 0.3364, 0.8012], ["B", 0.8726, 0.5128, 0.6237], ["O", 0.3014, 0.1464, 0.9631], ["O", 0.0962, 0.7998, 0.9148], ["B", 0.2837, 0.992, 0.7365], ["B", 0.946, 0.2302, 0.6878], ["O", 0.9432, 0.7404, 0.7659], ["O", 0.7699, 0.058, 0.8185], ["O", 0.3226, 0.1903, 0.6106], ["O", 0.9258, 0.235, 0.8868], ["O", 0.0363, 0.8439, 0.8513], ["B", 0.4849, 0.428, 0.6842], ["B", 0.2253, 0.6648, 0.8405], ["O", 0.7914, 0.8039, 0.6029], ["O", 0.576, 0.5526, 0.6959], ["B", 0.6518, 0.6641, 0.6787], ["O", 0.2029, 0.7739, 0.8457], ["O", 0.5435, 0.4634, 0.7913], ["O", 0.3314, 0.6474, 0.9647], ["B", 0.7961, 0.1546, 0.8747], ["O", 0.1806, 0.391, 0.6114], ["B", 0.6118, 0.7977, 0.912], ["B", 0.3702, 0.8481, 0.7591], ["B", 0.7025, 0.9554, 0.9508], ["Zn", 0.1578, 0.5845, 0.7272], ["B", 0.3104, 0.2163, 0.7161], ["B", 0.8718, 0.4026, 0.758], ["B", 0.0506, 0.9496, 0.8676], ["B", 0.685, 0.052, 0.6948], ["O", 0.5044, 0.5326, 0.6123], ["O", 0.766, 0.8257, 0.7299], ["O", 0.2143, 0.4406, 0.7157], ["O", 0.4927, 0.4225, 0.6555], ["O", 0.7165, 0.7654, 0.9035], ["O", 0.0131, 0.0816, 0.608], ["B", 0.3551, 0.1226, 0.94], ["O", 0.9746, 0.4911, 0.6113], ["B", 0.4818, 0.3385, 0.8626]]}, "definitions": "The barrier for holes is the channel's valence edge less the insulator's, and that for electrons is the insulator's conduction edge less the channel's. By our own rule, the glass's valence edge passes over one filled level for every 20 anions, which in oxides usually puts it 0.2 to 0.7 eV under the highest, and with nitrogen can put it further. Its conduction edge passes over up to as many empty levels that are spread over fewer than ten atoms.", "run_times": ["r²SCAN and HSE06 on the channel's crystal (4 atoms): 11 s on 16 vCPUs (Intel Xeon).", "melt, quench and vibrations of the glass with PET-MAD, 6 runs (132 atoms): 1,327 to 2,971 s each on 4 vCPUs (AMD EPYC, Intel Xeon).", "r²SCAN relaxation of the glass in the DFT code, 6 runs (132 atoms): 280 to 885 s each on 16 vCPUs (Intel Xeon).", "levels of the glass in the DFT code, once with HSE06 and twice with dielectric-dependent PBE0, 6 runs (132 atoms): 388 to 626 s each on 16 vCPUs (Intel Xeon).", "melt and quench of the insulator on the channel with PET-MAD, 10 runs (321 atoms): 849 to 1,729 s each on 16 vCPUs (AMD EPYC, Intel Xeon).", "r²SCAN relaxation of the stack in the DFT code, 10 runs (411 atoms): 554 to 1,565 s each on 16 vCPUs (Intel Xeon)."]}